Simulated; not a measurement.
{"formula": "AgHg3SbO6", "space_group": "R-3c", "property": "elastic stiffness", "method": {"name": "r²SCAN, from the stresses under strains of about 1% with the atoms relaxed, at 0 K", "program": "dft", "known_error": "In our tests of r²SCAN on semiconductors and insulators without moments, the bulk modulus was typically 6% from the measured one (167 crystals), and the shear modulus 4%, mostly too high (57)."}, "notes": ["The constants are the independent ones, in Voigt's notation, with x along a and y in the plane of a and b.", "The first three moduli are a polycrystal's, as Hill's means of Reuss's and Voigt's bounds, and they give the sound speeds and the Debye temperature. The hydrostatic bulk modulus is a single crystal's, in the limit of zero pressure. The minimum conductivity is Cahill's estimate of what vibrations alone would carry in the same solid fully disordered, at high temperature, and isn't the crystal's.", "An elastically stable crystal can still have unstable vibrations.", "The values leave out spin–orbit coupling.", "The remaining notes are on the crystal's structure and ground state.", "r²SCAN puts Cu's and Ag's filled d levels too high, so such a compound's gap is typically 0.8 to 1.5 eV too narrow, and can close."], "values": {"bulk_modulus_GPa": 51.2, "shear_modulus_GPa": 24.4, "young_modulus_GPa": 63.2, "poisson_ratio": 0.29, "elastically_stable": true, "elastic_constants_GPa": {"C11": 81.3, "C12": 32.0, "C13": 31.7, "C33": 111, "C44": 20.5, "C14": -2.2}, "density_g_per_cm3": 9.08, "hydrostatic_bulk_modulus_GPa": 50.7, "bulk_modulus_bounds_GPa": [50.7, 51.6], "shear_modulus_bounds_GPa": [23.9, 25.0], "universal_anisotropy_index": 0.26, "bulk_over_shear_modulus": 2.09, "young_moduli_along_x_y_z_GPa": [64.6, 64.6, 93.6], "linear_compressibilities_along_x_y_z_per_TPa": [7.51, 7.51, 4.71], "longitudinal_sound_speed_km_per_s": 3.04, "transverse_sound_speed_km_per_s": 1.64, "mean_sound_speed_km_per_s": 1.83, "debye_temperature_K": 219, "minimum_lattice_thermal_conductivity_W_per_m_K": 0.57}, "structure": {"cell": {"a": 9.655, "c": 12.609}, "sites": [["Ag", "6a", 0, 0, 0.25], ["Hg", "18e", 0.3427, 0, 0.25], ["Sb", "6b", 0, 0, 0], ["O", "36f", 0.0914, 0.193, 0.4062]], "relaxed_in": "r²SCAN", "starting_structure": "a measured one from the Crystallography Open Database"}, "ground_state": {"method": "r²SCAN", "program": "dft", "energy_above_hull_meV_per_atom": 16, "magnetic_order": "none"}, "run_times": {"this_property": ["r²SCAN relaxation in a fixed cell for the elastic constants, 5 runs (22 atoms, 54 k-points): from 7 s (1 step) to 27 s (7 steps) on 16 vCPUs (AMD EPYC), summing to 99 s."]}}